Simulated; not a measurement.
{"material": "amorphous SiO₂/largely crystalline HfO₂ with an oxide layer of 75% U and 25% Be", "family": "dipole layers between amorphous silica and largely crystalline hafnia", "design": {"dopant": "Be", "codopant": "U", "share": 75}, "added_cations_1e14_per_cm2": {"Be": 1.81, "U": 5.44}, "method": "Learned potentials made this structure. NEP89 quenched the two films, and PET-MAD relaxed them, and then, with every mass set to 25 u, melted the middle of the stack at 5000 K, held it at 3200 K for 4.5 ps, cooled it to 1400 K in 9 ps and then to 100 K, and relaxed it. r²SCAN at 500 eV (PAW, Γ point, dipole correction) then relaxed it for up to 12 steps, towards 0.12 eV/Å. Atoms tagged 0 stayed where the potentials put them, and those tagged 2 moved as one body. The undoped stacks' and crystalline oxides' values were calculated beforehand in the DFT code, with the same PAW files. A threshold shift is the vacuum step of a blank, which is the same stack with a layer of HfO₂, less this stack's.", "check_against_measurements": "This method missed its check: for six elements, differences between mean shifts were 0.32 V off, where 0.25 was allowed and predicting no change gives 0.44. That supports a large change's direction, and not its size. The other quantities are unchecked. No measured shift was compared for Be. No measured shift was compared for U.", "limits": "There is no silicon channel, gate metal or fixed charge, and the layer was put at the interface by hand. The potentials have no explicit long-range electrostatics. PET-MAD's energies favour large dipoles more than r²SCAN's do, so it probably exaggerates differences between layers. The slab's free faces can set its gap. The melt's height is fixed by an assumed volume for each oxide, which the added thickness mostly repeats.", "note": "This is one small glass. Its step scatters from glass to glass by 0.6 to 1.2 V, depending on the layer, so only the mean of many is a prediction. A state's shares are as the DFT code divides it among the atoms, and another division would give other shares.", "zero_of_the_shifts": "The blank only adds HfO₂ to HfO₂, which should shift nothing, yet its vacuum step lies 0.26 ± 0.05 V from that of the stack with no layer, for an unknown cause. So the zero of these shifts is unsure by about that much, and those from the blank were mostly more negative than the measured ones. This layer's mean shift is negative from the blank and positive from the stack with no layer, so the calculation doesn't show which way it moves a threshold.", "threshold_shift_of_all_cells_V": {"mean": -0.044, "standard_error": 0.062, "cells": 123, "mean_from_the_stack_with_no_layer": 0.228}, "r2SCAN": {"vacuum_step_hafnia_less_silica_eV": -1.942, "slab_gap_eV": 0.774, "highest_filled_state_shares": {"O": 0.93, "Si": 0.07, "Hf": 0.0, "U": 0.0, "Be": 0.0}, "lowest_empty_state_shares": {"O": 0.09, "Si": 0.0, "Hf": 0.0, "U": 0.9, "Be": 0.0}, "threshold_shift_V": 0.591, "largest_force_left_eV_per_angstrom": 0.29, "dopants": {"Be": {"effective_coordination_number": 3.66, "oxygen_bond_angstrom": 1.609, "share_of_its_oxygens_on_Si": 0.38, "share_of_its_oxygens_on_Hf": 0.62}, "U": {"effective_coordination_number": 3.83, "oxygen_bond_angstrom": 1.966, "share_of_its_oxygens_on_Si": 0.08, "share_of_its_oxygens_on_Hf": 0.58}}, "Si_O_Si_bridges": 43, "oxygens_on_one_Si": 9, "O_O_bonds": 0}, "structure_from_the_learned_potentials": {"cell_angstrom": [10.5, 10.5, 30.0], "elements": "O O O O Si O O Si O Si O Si O O O O O Si Si O O Si Si Si O Si O O O Si O O O Si Si O O O Si O Si O O Si O Si O O Si O O O O O Si O O O O O O Si O Si Si O O O Si O O Si O O Hf O O O O O Hf O Hf Hf O O O Hf Hf O Hf Hf O O Hf Hf O O O O O O O O O Hf O O Hf Hf O O O O O O O Hf O O O Hf Hf Hf O Hf Hf O O O Hf O O O Hf O O O Hf O Hf O Hf O O O U U O U O U O O O O O O O O Be O O O O O O U O U O Be", "tags": "1110101011001110101010100111111101010000011100000000000110011100111100011122121222121121222221111111221212212122121121211121112222122112211121221111111111111111111111111111", "positions_angstrom": [[2.995, 5.663, 11.969], [8.123, 8.258, 9.932], [8.456, 3.545, 13.934], [5.884, 2.443, 5.656], [9.749, 1.467, 10.709], [0.564, 1.267, 5.571], [6.954, 2.032, 12.194], [8.22, 1.629, 8.456], [8.641, 5.853, 9.44], [3.148, 5.937, 10.394], [4.979, 0.571, 7.421], [3.121, 4.092, 7.839], [5.916, 10.057, 12.384], [0.279, 8.693, 9.973], [1.799, 0.856, 12.31], [8.508, 2.124, 5.416], [6.129, 6.27, 19.269], [9.2, 8.319, 6.033], [1.576, 8.169, 9.176], [8.0, 7.351, 5.427], [5.698, 0.837, 10.076], [5.835, 0.018, 8.674], [9.382, 8.883, 10.767], [1.862, 1.843, 8.933], [3.276, 1.653, 5.787], [4.308, 8.035, 9.118], [8.542, 2.216, 9.891], [3.308, 4.748, 9.31], [1.076, 4.918, 13.715], [2.439, 4.495, 12.971], [8.321, 4.299, 11.499], [1.82, 6.694, 9.79], [7.012, 6.582, 7.704], [7.64, 4.829, 10.178], [3.934, 6.487, 6.326], [2.994, 8.962, 9.413], [9.583, 1.3, 7.653], [5.411, 6.386, 5.631], [4.66, 1.943, 6.606], [0.157, 7.94, 5.384], [6.974, 6.236, 6.103], [9.204, 10.473, 10.817], [3.046, 1.704, 10.004], [8.239, 2.99, 12.481], [1.915, 0.639, 7.842], [9.534, 1.0, 6.049], [1.792, 3.168, 7.971], [2.84, 7.321, 5.466], [8.152, 7.243, 8.664], [7.395, 0.229, 8.268], [2.162, 9.77, 5.581], [4.149, 7.168, 7.767], [7.429, 4.682, 5.785], [3.195, 5.057, 6.551], [1.643, 8.293, 5.964], [4.368, 1.696, 12.231], [4.42, 6.969, 10.311], [9.048, 9.944, 5.782], [7.467, 2.858, 7.698], [3.649, 9.389, 16.19], [2.611, 8.364, 13.836], [5.759, 1.021, 11.697], [4.41, 3.12, 7.695], [1.981, 0.748, 6.196], [2.842, 1.841, 11.633], [0.553, 1.734, 9.864], [5.6, 8.958, 8.914], [9.643, 2.123, 12.166], [7.337, 3.072, 6.09], [9.196, 7.953, 7.636], [1.437, 8.235, 7.56], [9.488, 9.115, 13.771], [8.664, 3.304, 18.98], [8.921, 3.17, 16.394], [2.162, 0.754, 24.188], [0.41, 7.153, 24.612], [5.837, 3.387, 15.848], [2.166, 10.001, 22.604], [8.865, 9.806, 19.526], [5.663, 10.008, 22.6], [9.161, 0.755, 24.186], [5.663, 7.481, 22.801], [9.429, 7.871, 20.09], [5.662, 0.758, 24.185], [7.577, 1.4, 20.655], [6.161, 4.589, 9.827], [5.662, 2.231, 22.795], [2.403, 5.468, 17.313], [7.414, 8.595, 23.084], [7.413, 4.713, 24.557], [5.662, 6.008, 24.189], [0.414, 3.34, 23.086], [3.914, 4.712, 24.561], [0.045, 3.293, 20.957], [5.948, 6.999, 17.083], [2.184, 5.65, 20.593], [3.537, 3.987, 14.082], [3.858, 8.868, 20.958], [5.595, 3.527, 18.752], [5.426, 8.686, 18.482], [0.413, 4.71, 24.558], [9.163, 7.476, 22.791], [2.287, 4.3, 19.13], [7.416, 7.155, 24.611], [7.404, 4.102, 21.044], [7.413, 3.345, 23.083], [2.163, 7.474, 22.798], [0.558, 8.723, 20.952], [3.911, 8.593, 23.088], [9.245, 4.69, 20.4], [7.413, 9.963, 24.559], [0.411, 9.96, 24.555], [7.462, 8.078, 20.941], [2.163, 2.224, 22.797], [2.875, 1.15, 14.995], [4.223, 6.164, 16.996], [3.91, 7.153, 24.616], [3.678, 2.751, 18.826], [9.164, 2.227, 22.797], [10.01, 1.093, 18.177], [4.011, 3.467, 20.866], [2.193, 9.944, 20.496], [3.912, 3.344, 23.086], [5.576, 4.7, 20.473], [4.159, 6.245, 20.837], [4.034, 10.062, 17.931], [2.162, 6.004, 24.19], [5.662, 4.759, 22.602], [3.912, 1.904, 24.612], [3.914, 9.962, 24.561], [10.24, 3.882, 14.819], [7.412, 1.905, 24.61], [9.16, 10.004, 22.601], [0.803, 10.138, 16.423], [5.537, 7.826, 20.339], [9.164, 4.753, 22.6], [0.412, 1.902, 24.616], [9.101, 5.853, 15.153], [6.189, 9.622, 14.297], [5.603, 0.809, 14.974], [9.162, 6.006, 24.184], [3.291, 0.903, 19.576], [0.414, 8.59, 23.083], [2.165, 4.752, 22.605], [9.304, 8.376, 12.319], [4.508, 1.423, 17.417], [1.794, 9.246, 15.137], [9.339, 1.265, 20.466], [0.526, 2.21, 14.475], [4.218, 2.366, 15.32], [5.953, 7.956, 15.358], [7.341, 3.344, 17.372], [10.345, 8.187, 18.189], [0.652, 0.867, 20.59], [9.011, 6.198, 18.979], [10.076, 8.183, 14.987], [0.454, 4.997, 16.66], [2.278, 9.262, 18.599], [8.143, 9.797, 14.352], [1.541, 7.356, 16.569], [0.703, 1.162, 13.366], [0.21, 6.128, 20.844], [2.05, 6.746, 18.918], [7.523, 0.975, 17.376], [0.161, 10.206, 13.708], [7.312, 5.487, 16.998], [3.113, 3.524, 16.953], [9.663, 6.701, 16.678], [8.08, 8.473, 17.022], [9.046, 10.193, 17.366], [2.242, 3.315, 11.882], [1.508, 7.98, 18.085]]}, "structure_after_r2SCAN": {"cell_angstrom": [10.5, 10.5, 30.0], "elements": "O O O O Si O O Si O Si O Si O O O O O Si Si O O Si Si Si O Si O O O Si O O O Si Si O O O Si O Si O O Si O Si O O Si O O O O O Si O O O O O O Si O Si Si O O O Si O O Si O O Hf O O O O O Hf O Hf Hf O O O Hf Hf O Hf Hf O O Hf Hf O O O O O O O O O Hf O O Hf Hf O O O O O O O Hf O O O Hf Hf Hf O Hf Hf O O O Hf O O O Hf O O O Hf O Hf O Hf O O O U U O U O U O O O O O O O O Be O O O O O O U O U O Be", "tags": "1110101011001110101010100111111101010000011100000000000110011100111100011122121222121121222221111111221212212122121121211121112222122112211121221111111111111111111111111111", "positions_angstrom": [[3.028, 5.711, 11.947], [8.127, 8.245, 9.942], [8.531, 3.606, 13.918], [5.884, 2.443, 5.656], [9.745, 1.422, 10.688], [0.564, 1.267, 5.571], [7.017, 2.046, 12.208], [8.22, 1.629, 8.456], [8.671, 5.855, 9.429], [3.173, 5.96, 10.368], [4.979, 0.571, 7.421], [3.121, 4.092, 7.839], [5.891, 10.096, 12.372], [0.298, 8.738, 9.927], [1.854, 0.92, 12.439], [8.508, 2.124, 5.416], [6.371, 6.568, 19.316], [9.2, 8.319, 6.033], [1.602, 8.188, 9.161], [8.0, 7.351, 5.427], [5.708, 0.867, 10.069], [5.835, 0.018, 8.674], [9.411, 8.862, 10.732], [1.862, 1.843, 8.933], [3.276, 1.653, 5.787], [4.323, 8.044, 9.103], [8.544, 2.188, 9.904], [3.31, 4.756, 9.306], [1.15, 5.02, 13.729], [2.494, 4.566, 12.962], [8.45, 4.276, 11.474], [1.836, 6.719, 9.789], [7.012, 6.582, 7.704], [7.673, 4.855, 10.211], [3.934, 6.487, 6.326], [3.016, 8.979, 9.405], [9.583, 1.3, 7.653], [5.411, 6.386, 5.631], [4.66, 1.943, 6.606], [0.157, 7.94, 5.384], [6.974, 6.236, 6.103], [9.188, 10.446, 10.854], [3.024, 1.722, 10.04], [8.303, 3.006, 12.482], [1.915, 0.639, 7.842], [9.534, 1.0, 6.049], [1.792, 3.168, 7.971], [2.84, 7.321, 5.466], [8.152, 7.243, 8.664], [7.395, 0.229, 8.268], [2.162, 9.77, 5.581], [4.149, 7.168, 7.767], [7.429, 4.682, 5.785], [3.195, 5.057, 6.551], [1.643, 8.293, 5.964], [4.418, 1.779, 12.23], [4.444, 6.984, 10.297], [9.048, 9.944, 5.782], [7.467, 2.858, 7.698], [3.727, 9.574, 16.098], [2.91, 8.882, 13.62], [5.79, 1.057, 11.683], [4.41, 3.12, 7.695], [1.981, 0.748, 6.196], [2.87, 1.886, 11.67], [0.558, 1.695, 9.873], [5.619, 8.96, 8.915], [9.71, 2.096, 12.167], [7.337, 3.072, 6.09], [9.196, 7.953, 7.636], [1.437, 8.235, 7.56], [9.526, 9.133, 13.671], [9.0, 3.488, 19.076], [9.09, 3.343, 16.448], [2.351, 1.216, 24.161], [0.599, 7.615, 24.585], [6.073, 3.492, 15.733], [2.355, 10.463, 22.577], [9.099, 10.138, 19.467], [5.852, 10.47, 22.574], [9.35, 1.217, 24.159], [5.852, 7.943, 22.774], [9.643, 8.179, 20.076], [5.851, 1.22, 24.158], [7.771, 1.7, 20.648], [6.196, 4.632, 9.969], [5.851, 2.693, 22.768], [2.569, 5.599, 17.253], [7.603, 9.057, 23.057], [7.602, 5.174, 24.53], [5.851, 6.469, 24.162], [0.603, 3.802, 23.059], [4.103, 5.174, 24.534], [0.33, 3.748, 20.963], [6.105, 7.092, 17.182], [2.394, 5.809, 20.51], [3.631, 4.109, 14.049], [4.073, 9.262, 20.934], [5.788, 3.729, 18.83], [5.57, 8.889, 18.419], [0.602, 5.172, 24.53], [9.352, 7.938, 22.764], [2.424, 4.47, 19.004], [7.605, 7.617, 24.584], [7.598, 4.447, 21.005], [7.602, 3.807, 23.056], [2.352, 7.935, 22.771], [0.73, 9.117, 20.927], [4.1, 9.055, 23.061], [9.448, 5.042, 20.36], [7.602, 10.424, 24.532], [0.6, 10.422, 24.528], [7.656, 8.462, 20.895], [2.352, 2.685, 22.77], [3.039, 1.392, 14.948], [4.412, 6.277, 17.059], [4.1, 7.615, 24.589], [3.873, 2.988, 18.754], [9.353, 2.688, 22.77], [10.303, 1.35, 18.096], [4.073, 3.926, 20.839], [2.373, 10.274, 20.459], [4.101, 3.806, 23.059], [5.75, 5.026, 20.462], [4.313, 6.588, 20.744], [4.197, 10.263, 17.822], [2.351, 6.466, 24.163], [5.851, 5.221, 22.576], [4.101, 2.365, 24.585], [4.103, 10.424, 24.534], [10.288, 3.993, 14.826], [7.601, 2.367, 24.583], [9.349, 10.466, 22.574], [0.954, 10.4, 16.259], [5.712, 8.166, 20.334], [9.353, 5.215, 22.573], [0.602, 2.364, 24.588], [9.161, 6.065, 15.306], [6.163, 9.606, 14.273], [5.758, 0.824, 15.0], [9.351, 6.468, 24.157], [3.439, 1.18, 19.478], [0.603, 9.052, 23.056], [2.354, 5.214, 22.578], [9.433, 8.312, 12.265], [4.728, 1.639, 17.37], [1.965, 9.737, 14.855], [9.534, 1.658, 20.451], [0.52, 2.315, 14.448], [4.477, 2.534, 15.245], [6.112, 8.014, 15.48], [7.497, 3.424, 17.441], [10.621, 8.505, 18.174], [0.84, 1.258, 20.567], [9.201, 6.531, 18.914], [10.312, 8.295, 14.851], [0.635, 5.168, 16.583], [2.498, 9.484, 18.581], [8.112, 9.655, 14.207], [1.669, 7.544, 16.526], [0.535, 1.365, 13.23], [0.432, 6.488, 20.758], [2.241, 6.915, 18.827], [7.711, 1.32, 17.494], [0.055, 10.361, 13.604], [7.353, 5.409, 17.145], [3.351, 3.702, 16.875], [10.059, 7.002, 16.605], [8.42, 8.832, 16.979], [9.34, 10.469, 17.382], [2.248, 3.353, 11.923], [1.752, 8.206, 18.065]]}, "run_times": ["melt and quench of 2 cells with the learned potential PET-MAD, 64 runs (172 atoms): 2,895 to 4,950 s each on 4 vCPUs (AMD EPYC, Intel Xeon).", "r²SCAN relaxation, 128 runs (172 atoms): 465 to 4,455 s each on 16 vCPUs (AMD EPYC, Intel Xeon).", "HSE06 single point, 4 runs (172 atoms): 569 to 924 s each on 16 vCPUs (AMD EPYC)."]}